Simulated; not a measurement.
{"formula": "Cu4SnP10", "space_group": "R3m", "property": "point defect", "of": {"defect": "As on P's site", "site": ["P", "9b", 0.1713, 0.8287, 0.3326]}, "method": {"name": "HSE06 supercell at one k-point, with the atoms held where r²SCAN left them after a search in PBEsol, and corrected for its size", "program": "VASP 6.6.1, with our DFT code for the band gap and the permittivities, and pydefect 0.10.1 for the correction", "known_error": "This sort of defect wasn't checked systematically, but donors' levels deeper than 0.1 eV were 0.3 eV from measured ones on average, and anion vacancies' 0.5 eV."}, "notes": ["VASP then ran HSE06 on one of the defect's structures and on the perfect cell, with the atoms held. Those are the states that were stable in r²SCAN or might become so, and the hybrid hasn't tested any other charge. The valence-band top is the perfect cell's highest level, moved by r²SCAN's step from its k-point to the true top, and the gap of 1.0 eV is HSE06's by our DFT code. These values leave out spin–orbit coupling, which hardly changes the ground state's gap.", "An electron that might trap itself beside it wasn't sought. Only the nearest neighbours are listed, so longer bonds may be left out."], "values": {"host_band_gap_eV": 1.04, "stable_charges": [0], "transition_levels": []}, "structure": {"cell": {"a": 7.276, "c": 17.762}, "sites": [["Cu", "3a", 0, 0, 0], ["Cu", "9b", 0.1632, 0.8368, 0.2067], ["Sn", "3a", 0, 0, 0.4279], ["P", "3a", 0, 0, 0.873], ["P", "9b", 0.1631, 0.8369, 0.832], ["P", "9b", 0.1647, 0.8353, 0.7092], ["P", "9b", 0.1713, 0.8287, 0.3326]], "relaxed_in": "r²SCAN", "starting_structure": "a calculated one from the Materials Project"}, "ground_state": {"method": "r²SCAN", "program": "our DFT code", "energy_above_hull_meV_per_atom": 0, "magnetic_order": "none"}, "notes_on_the_results": {"notes": ["Charges from +2 to −2 were calculated, in a supercell of 60 atoms whose images lie 10.3 Å apart. There, at one mean-value k-point, away from Γ, VASP relaxed 17 defect structures with PBEsol, and then, with r²SCAN, the best at each charge that the defect held. A relaxation stops, often at its first step in the second functional, once it is predicted to gain under 4 meV more in the first or 8 meV in the second, and that gain is counted. One that runs out of steps may have up to 50 meV left. The size correction (after Kumagai and Oba) uses a static permittivity of 15.1 to 16.4 by axis. Of three sites it is on the one that is lowest at a charge of 0, by 0.17 and 0.32 eV in PBEsol. Its other charges were started only there, and on another site its levels may differ. Of the four sites that P has, only three were calculated.", "The defect is neutral at every Fermi level, with no level found in the gap. No positive state was found to be stable in the gap. No negative state was found to be stable in the gap.", "Counting from the valence-band top, the study from r²SCAN's energies, in the same gap, has no level in the gap.", "At a charge of 0, it has 2 P at 2.30 Å and 1 Cu at 2.35 Å, where P had 2 P at 2.20 Å and 1 Cu at 2.24 Å.", "The remaining notes are on the crystal's structure and ground state.", "At its size, the gap in r²SCAN is typically 20 to 40% too narrow, by our tests, and can be under half the real one."]}, "run_times": {"this_property": ["Our DFT code, r²SCAN single point (15 atoms, 50 k-points): 9 s on 4 vCPUs (Intel Xeon Platinum 8488C).", "Our DFT code, HSE06 single point with band energies (15 atoms, 4×4×4 k-mesh, bands at 2 k-points): 75 s on 16 vCPUs (AMD EPYC).", "Our DFT code, r²SCAN single point with band energies (15 atoms, 4×4×4 k-mesh, bands at 4 k-points): 8 s on 4 vCPUs (AMD EPYC).", "Our DFT code, r²SCAN DFPT Γ-point phonons, permittivity and Born charges with their ground state (15 atoms, 108 k-points, 6×6×6 k-mesh for the density and further k-points of its own for the field's response): 2.6 min on 16 vCPUs (AMD EPYC).", "pydefect, finite-size charge corrections, 12 runs: 2 to 3 s each on 4 vCPUs, summing to 28 s.", "Its runs, timed or not, include those on the perfect crystal, and the semilocal search for the defect's structures."]}}